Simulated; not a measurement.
{"formula": "RbBiBr4", "space_group": "C2/c", "property": "refractive index and optical absorption", "method": {"name": "r²SCAN+rVV10 by independent particles, moved to HSE06's gap, without excitons, local fields, phonons or spin–orbit coupling", "program": "dft", "known_error": "In our tests on 54 crystals with direct gaps over 1.2 eV, it missed the refractive index measured below the gap by 3% on average, while Abbe numbers were about a quarter too high, and absorption near the edge was often only half the measured."}, "notes": ["If p, d or f levels of Bi form a band edge, spin–orbit coupling mixes them, which can shrink the spread between polarisations.", "The onsets share the error of HSE06's gap. In our tests on 56 compounds of Tl, Pb or Bi, HSE06 without spin–orbit coupling missed the measured gap by 0.5 eV on average, and was usually too wide.", "Coordinates of k are in the reciprocal axes of the conventional cell.", "The remaining notes are on the crystal's structure and ground state.", "Without spin–orbit coupling, the gap in r²SCAN+rVV10 of a compound of Pb, Bi or Po can be far wider than the real one, as it is in PbTe and Bi₂Te₃.", "With spin–orbit coupling a gap in r²SCAN+rVV10 is usually too narrow, so it needn't be nearer the real one than the gap without."], "caution": "Some of these results are doubtful; see the notes after them.", "values": {"refractive_index_at_long_wavelengths": 1.98, "electronic_permittivity": 3.92, "refractive_index_at_589_nm": 2.07, "refractive_index_at_589_nm_by_polarisation": {"at 31° from c": 2.04, "at 49° from a": 2.08, "along b": 2.09}, "birefringence_at_long_wavelengths": 0.049, "birefringence_at_589_nm": 0.049, "abbe_number": 14, "onset_of_direct_absorption_at_1_per_μm_eV": 4.1, "onset_above_band_gap_eV": 0.03, "onset_of_direct_absorption_at_10_per_μm_eV": 4.22, "direct_absorption_at_589_nm_per_μm": 0, "efficiency_of_an_ideal_solar_cell_0.5_μm_thick_by_direct_absorption_percent": 0.0}, "structure": {"cell": {"a": 7.78, "b": 19.405, "c": 6.576, "beta": 107.85}, "sites": [["Rb", "4e", 0, 0.1859, 0.25], ["Bi", "4e", 0, 0.4295, 0.25], ["Br", "8f", 0.2231, 0.4518, 0.6809], ["Br", "8f", 0.2377, 0.33, 0.1946]], "relaxed_in": "r²SCAN+rVV10", "starting_structure": "a calculated one from the Alexandria database"}, "ground_state": {"method": "r²SCAN+rVV10", "program": "dft", "energy_above_hull_meV_per_atom": 40, "magnetic_order": "none"}, "notes_on_the_results": {"notes": ["Every transition is moved up by 0.47 eV, which makes the least direct gap 4.10 eV, as in HSE06. The band gap in HSE06 is 4.07 eV, and without phonons nothing is absorbed between the two.", "The transition across r²SCAN+rVV10's least direct gap, at a point near k = (0.53, 0, −0.09), is allowed: its Kane energy 2|p|²/m is 1.29 eV, as a mean over polarisations. That is summed over the 2 transitions within about 0.03 eV of the lowest.", "Some polarisation reaches 1 per μm at 4.10 eV, and at 4.20 eV all of them do, a spread of 0.10 eV. The first polarisation lies at 20° from a and the last at 41° from c, 87° apart.", "Up to 11 eV, the mean ε₂, smoothed by 0.1 eV, has peaks of 5.7 at 4.5 eV and 8.9 at 5.6 eV.", "Spin–orbit coupling, which is left out, narrows the least direct gap by 1.10 eV, and may move the onsets by as much. A solar cell's efficiency could be far from this one.", "The remaining notes are on the crystal's structure and ground state.", "The crystal's relaxation moved far from the starting structure."]}, "run_times": {"this_property": ["HSE06 single point with band energies (12 atoms, 15 k-points, bands at 11 k-points): 34 s on 16 vCPUs (Intel Xeon).", "r²SCAN+rVV10 single point with independent-particle optics (12 atoms, 40 k-points, 131 bands, k·p interpolation between the k-points): 2.5 min on 4 vCPUs (Intel Xeon).", "r²SCAN+rVV10 single point with independent-particle optics (12 atoms, 40 k-points, 1 k-point for the optics, 37 empty bands): 59 s on 4 vCPUs (Intel Xeon).", "Together these used 23 vCPU-minutes."]}}